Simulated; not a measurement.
{"material": "amorphous Sb₁₅Te₅₆S₂₀Se₉", "nominal_atomic_percent": {"S": 20.0, "Sb": 15.0, "Se": 9.0, "Te": 56.0}, "how_its_cells_were_made": "A learned potential (a NEP) cooled 6 melts of about 100 atoms (starting temperature 1200 K) at 0.7 K/ps, under 0.3 GPa, and another, PET-MAD, annealed them. VASP, in r²SCAN+rVV10 without spin, then relaxed each glass's atoms and volume at 0 K. The melts were cooled under a load, which was chosen to bring six trial glasses near their measured densities. So fast a quench leaves more disorder than a real glass has, and the composition may really crystallise or unmix.", "cell": "Number 1 of 6. One cell's values scatter about the glass's.", "atoms_in_the_cell": {"S": 20, "Sb": 14, "Se": 9, "Te": 55}, "structure": {"method": "A learned potential's quench, last relaxed in r²SCAN+rVV10 by our DFT code.", "cubic_cell_side_angstrom": 14.844, "positions_angstrom": {"S": [[7.46, 11.76, 13.77], [12.32, 0.29, 7.99], [2.2, 0.7, 13.13], [7.31, 2.78, 11.81], [4.63, 0.45, 10.57], [14.25, 9.42, 0.97], [11.81, 11.65, 2.85], [6.86, 14.56, 7.2], [3.03, 5.36, 3.01], [4.6, 0.96, 4.47], [14.37, 6.68, 3.49], [13.65, 2.62, 10.14], [10.21, 2.02, 10.34], [7.97, 5.34, 6.52], [9.33, 0.3, 13.37], [0.13, 12.88, 1.71], [10.45, 9.79, 13.31], [0.23, 10.24, 4.26], [2.7, 1.44, 1.68], [11.94, 14.46, 0.54]], "Sb": [[13.2, 8.94, 3.31], [4.97, 2.29, 12.25], [5.64, 12.42, 3.62], [12.92, 12.1, 0.63], [9.86, 12.25, 13.36], [7.98, 1.98, 14.53], [8.41, 0.41, 11.06], [1.29, 10.71, 2.07], [2.17, 0.3, 10.66], [13.24, 2.58, 7.66], [1.68, 7.4, 2.64], [5.19, 1.73, 2.18], [12.21, 0.58, 10.46], [2.97, 14.0, 0.92]], "Se": [[5.62, 14.32, 0.9], [9.89, 12.82, 10.86], [3.06, 12.86, 3.34], [5.19, 10.57, 5.46], [1.0, 8.19, 7.76], [9.93, 3.67, 14.8], [5.95, 10.56, 1.84], [14.36, 8.53, 12.08], [4.17, 4.17, 10.55]], "Te": [[4.35, 11.29, 8.97], [3.17, 10.93, 13.79], [14.75, 12.25, 8.56], [9.74, 13.42, 4.99], [12.97, 9.59, 10.33], [5.04, 8.79, 3.58], [7.05, 8.58, 8.13], [8.94, 3.76, 2.82], [11.66, 5.77, 5.79], [6.15, 13.22, 12.36], [6.82, 12.01, 9.92], [12.09, 6.97, 14.53], [6.35, 8.88, 12.32], [9.9, 8.28, 7.48], [0.1, 3.33, 3.7], [8.35, 1.0, 2.56], [2.7, 4.9, 5.36], [10.33, 8.9, 11.09], [11.1, 4.68, 8.28], [8.1, 7.74, 14.81], [13.88, 3.41, 0.04], [13.12, 1.12, 2.06], [12.22, 3.59, 4.17], [14.28, 12.64, 12.33], [1.76, 3.24, 10.24], [9.44, 11.17, 2.24], [11.14, 5.99, 12.24], [13.03, 14.56, 4.7], [7.8, 3.66, 8.29], [3.49, 13.77, 7.83], [5.03, 5.33, 13.76], [6.93, 6.99, 10.37], [1.61, 12.49, 6.34], [10.19, 6.83, 1.8], [3.7, 8.28, 13.23], [3.22, 7.4, 8.65], [5.06, 3.09, 7.97], [9.3, 14.84, 7.3], [6.9, 4.81, 4.45], [11.84, 3.08, 13.09], [6.01, 6.55, 1.31], [0.76, 0.73, 4.81], [9.11, 10.98, 6.47], [6.46, 1.73, 5.83], [12.43, 11.76, 7.12], [1.96, 11.89, 11.46], [1.15, 6.84, 14.71], [14.67, 0.43, 13.49], [2.47, 4.45, 14.36], [0.33, 6.15, 11.15], [4.56, 6.85, 6.29], [9.28, 9.28, 4.22], [12.7, 9.1, 6.53], [14.2, 6.31, 8.64], [1.42, 1.88, 7.36]]}}, "density": {"method": "The volume that VASP's r²SCAN+rVV10 gave after the learned potential's quench.", "known_error": "It was about 4% under the measured density in 32 chalcogenide glasses and films.", "g_per_cm3": 5.11}, "thermal_conductivity": {"method": "Calculated by the harmonic theory of Allen and Feldman, in r²SCAN+rVV10 without spin, by our plane-wave PAW DFT code. That relaxed the cell's atoms again at its volume, to 0.003 eV/Å, and found its force constants by perturbation theory, at 300 eV and Γ. They were interpolated to 4×4×4 wavevectors. The long-ranged forces of the Born charges are left out in this cell, where the filled and empty levels at that k-point, which may be a defect's, lie within 0.5 eV, and the levels there are smeared by 0.05 eV. A mode's diffusivity sums its couplings to the others by the heat flux, and we gave that sum's delta function a Gaussian's standard deviation of 0.3 meV, which is four spacings of the lower half of the modes. The modes have Bose–Einstein statistics, and the structure is frozen at every temperature. Anharmonicity, the long free paths of sound waves, any electrons' heat and a film's interfaces are left out.", "known_error": "It usually reads low, and it failed its check on changes. For about 35 chalcogenide glasses and films at room temperature, it gave a median of about 0.75 of the measured value, and 0.6 to 1.15 for eight in ten. Most bulk selenides read about 0.7, as did Ge₂Sb₂Te₅, the best-measured film, while one laboratory's films and two Te-rich glasses mostly read high. It followed the changes among bulk Ge–Ga–Se glasses, but among like tellurides it did worse than assuming none. Other temperatures are unchecked, and many such glasses soften or crystallise below 600 K.", "cautions": ["Some of these results are doubtful; see the notes after them."], "at_300_k_w_per_m_k": 0.132, "along_x_y_and_z_at_300_k_w_per_m_k": [0.138, 0.135, 0.125], "by_temperature_w_per_m_k": {"100 K": 0.125, "150 K": 0.129, "200 K": 0.131, "250 K": 0.132, "300 K": 0.132, "400 K": 0.133, "500 K": 0.133, "600 K": 0.133}, "notes_on_the_results": {"cautions": ["In this cell, some interpolated modes away from Γ are imaginary, and are left out."]}}, "run_times": ["r²SCAN+rVV10 relaxation, perturbation theory and Allen–Feldman sums in our DFT code (98 atoms): 1,432 s on 16 vCPUs (AMD EPYC)."]}